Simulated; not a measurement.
{"formula": "AgPbAsS3", "space_group": "P2_1/c", "property": "point defect", "of": {"defect": "F on S's site", "site": ["S", "4e", 0.2794, 0.0497, 0.1636]}, "method": {"name": "r²SCAN supercell at one k-point, searched from several starting structures in PBEsol, corrected for its size, and set against HSE06's band edges", "program": "VASP 6.6.1, with our DFT code for the band edges and the permittivity, and pydefect 0.10.1 for the correction"}, "notes": ["Only the nearest neighbours are listed, so longer bonds may be left out.", "The remaining notes are on the crystal's structure and ground state.", "r²SCAN puts Cu's and Ag's filled d levels too high, so such a compound's gap is typically 0.6 to 1.1 eV too narrow, and can close.", "With spin–orbit coupling a gap in r²SCAN is usually too narrow, so it needn't be nearer the real one than the gap without."], "caution": "The crystal's structure or ground state is in some doubt; see the notes after the results.", "structure": {"cell": {"a": 6.045, "b": 12.667, "c": 7.417, "beta": 90.12}, "sites": [["Ag", "4e", 0.1931, 0.2367, 0.3909], ["Pb", "4e", 0.2581, 0.5877, 0.3393], ["As", "4e", 0.2729, 0.5937, 0.8488], ["S", "4e", 0.0958, 0.1277, 0.6556], ["S", "4e", 0.2794, 0.0497, 0.1636], ["S", "4e", 0.381, 0.7159, 0.6434]], "relaxed_in": "r²SCAN", "starting_structure": "a measured one from the Crystallography Open Database"}, "values": {"host_band_gap_eV": 2.09, "stable_charges": [1, -1], "further_charges_may_be_stable": true, "transition_levels": [{"charges": "+1/-1", "above_valence_band_eV": 1.2, "below_conduction_band_eV": 0.88}], "formation_energy_with_fermi_level_at_valence_band_top_eV": {"+1": -0.15, "0": 1.08, "-1": 2.26}, "formation_energy_with_fermi_level_in_mid_gap_eV": 0.89, "growth_for_these_energies": {"favours_the_defect": "most", "chemical_potentials_from_elements_at_0_K_eV": {"F": -3.33, "S": -0.33}, "in_equilibrium_with": ["solid As₄S₄ from the Materials Project", "solid PbF₂ from the Materials Project", "solid PbS from the Materials Project", "solid Ag₂AsS₂ from the Materials Project"]}, "capture_of_a_carrier": {"charge_before": -1, "captures": "hole", "zero_phonon_line_eV": 1.17, "relaxation_energy_eV": 0.49, "mean_phonon_energy_meV": 17, "huang_rhys_factor": 29.0, "classical_barrier_to_nonradiative_capture_eV": 0.24, "emission_peak_if_radiative_eV": 0.68, "emission_width_at_300_K_eV": 0.38}}, "ground_state": {"method": "r²SCAN", "program": "our DFT code", "energy_above_hull_meV_per_atom": 0, "magnetic_order": "none"}, "notes_on_the_results": {"notes": ["Charges from +1 to −1 were calculated, in a supercell of 48 atoms whose images lie 9.6 Å apart. There, at one mean-value k-point, away from Γ, VASP relaxed 13 defect structures with PBEsol, and then, with r²SCAN, the best at each charge that the defect held. A relaxation stops, often at its first step in the second functional, once it is predicted to gain under 4 meV more in the first or 8 meV in the second, and that gain is counted. One that runs out of steps may have up to 50 meV left. The size correction (after Kumagai and Oba) uses a static permittivity of 19 to 32 by axis. Of three sites it is on the one that is lowest at a charge of +1, by 0.21 and 0.44 eV in PBEsol. Its other charges were started only there, and on another site its levels may differ.", "Aligned by the mean electrostatic potential, HSE06's valence-band top lies 0.37 eV below r²SCAN's, and its conduction-band bottom 0.14 eV above r²SCAN's, whose gap is 1.58 eV with the supercell's settings. These values leave out spin–orbit coupling, which narrows the ground state's gap by 0.20 eV. Unless it is said below, a deep level stays put while those edges move, so its depth changes by that edge's shift.", "The level (+1/−1) takes more than one electron at once, but there the charge 0 lies 0.03 eV higher, so near that a negative U isn't shown.", "At a charge of +1, it has 1 As at 1.85 Å and 1 Pb at 2.87 Å, where S had 1 As at 2.28 Å, 2 Pb at 2.84 to 2.97 Å and 1 Ag at 2.96 Å (of which 1 Ag is now 3.59 Å away and 1 Pb is now 3.56 Å away), and lies 0.5 Å off the site. At a charge of −1, it has 2 Pb at 2.40 Å and 1 Ag at 2.86 Å, where S had 1 As at 2.28 Å, 2 Pb at 2.84 to 2.97 Å and 1 Ag at 2.96 Å (of which 1 Ag is now 3.70 Å away and 1 As is now 3.13 Å away), and lies 1.0 Å off the site, and one Pb atom has moved 1.0 Å towards the defect's site.", "At a charge of −1 the defect can capture a hole from the valence-band top, which frees 1.17 eV. The atoms then move, by 10.1 amu^½ Å in mass-weighted distance, and give 0.49 eV to phonons, so the emission peaks at 0.68 eV. Of that relaxation, 0.11 eV is the correction for the cell's size, mostly for the ions' polarisation beyond it. The motion and its forces are only those within the cell. By the forces that set off that motion, the phonons' mean energy is 17 meV, and so the Huang–Rhys factor is 29. That makes the band 0.21 eV wide at half its height in the cold, and 0.38 eV at 300 K. The two states' parabolas cross 0.24 eV up, which is the classical barrier to capture without light. Any error in HSE06's gap passes into these energies. This capture is at the level (0/−1), 1.17 eV above the valence-band top and 0.91 eV below the conduction-band bottom. That isn't among the levels above, since the state at a charge of 0 misses being stable by 0.03 eV where it comes nearest. In that state, with one unpaired electron and 53% of the atoms' spin on one As, it has 2 Pb at 2.33 to 2.45 Å, where S had 1 As at 2.28 Å, 2 Pb at 2.84 to 2.97 Å and 1 Ag at 2.96 Å (of which 1 Ag is now 3.68 Å away and 1 As is now 3.06 Å away), and lies 0.9 Å off the site, and one Pb atom has moved 0.9 Å towards the defect's site. Stiff modes rule the phonons' mean energy, so the Huang–Rhys factor is a lower bound. In our tests in GaN, this method's emission peaks were 0.15 to 0.9 eV too low.", "F₂ is taken as no richer than at 1000 K and 1 bar, and all else is at 0 K. With the Fermi level less than 0.15 eV above the valence-band top its energy is below zero, so it would form until it had pushed the Fermi level back.", "The remaining notes are on the crystal's structure and ground state.", "The ground state's band edges weren't searched for again with spin–orbit coupling, so its gap with that may be too wide."], "on_the_method": {"known_error": "Twenty donors' levels were 0.15 eV from measured ones on average, but the seven deeper than 0.1 eV were 0.4 off and the worst 1.4; formation energies were 0.5 eV off for Schottky and Frenkel pairs, nearly all in halides, and a like calculation of neutral oxygen vacancies was 0.8 eV off."}}, "run_times": {"this_property": ["Our DFT code, r²SCAN single point (24 atoms, 18 k-points): 18 s on 4 vCPUs (Intel Xeon).", "Our DFT code, HSE06 single point with band energies (24 atoms, 18 k-points, bands at 3 k-points): 1.7 min on 32 vCPUs (Intel Xeon).", "Our DFT code, r²SCAN single point with band energies (24 atoms, 32 k-points, bands at 4 k-points): 9 s on 16 vCPUs (Intel Xeon).", "Our DFT code, r²SCAN DFPT Γ-point phonons, permittivity and Born charges with their ground state (24 atoms, 36 k-points, further k-points of its own for the field's response): 3.0 min on 16 vCPUs (Intel Xeon).", "pydefect, finite-size charge corrections, 12 runs: 2 to 4 s each on 4 vCPUs, summing to 32 s.", "Its runs, timed or not, include those on the perfect crystal, and any on an element, but not those behind its hull of competing phases."]}}